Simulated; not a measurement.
{"formula": "Y5Fe2B6", "space_group": "R-3m", "property": "magnetic ground state among collinear orders", "method": {"name": "r²SCAN", "program": "dft", "known_error": "On metals of V to Ni other than oxides and halides in our tests, it told rightly whether a magnet has a net moment or is an antiferromagnet in 82 of 96, made strong magnets' net moments 14% too large on average, and gave moments to 13 of 22 that have no magnetic order. Its competing phases and elements may have used any of our builds. Put on one zero, their energies agreed within 0.13 meV per atom in nine of ten, but about one magnetic run in fifty ended in another state."}, "notes": ["The moments are spins alone, and a site's is that within a sphere whose radius is about 0.4 of its atom's shortest bond.", "A label such as Y1 counts that element's sites, in the structure's order.", "r²SCAN puts the magnetic metals Cr, Fe and Co too low in energy beside many of their compounds, so one that has been made can seem unstable, most of all where that element is among its competing phases.", "Plain r²SCAN's moments in the antiferromagnetic metals that we tested were about right where the measured ones are large, but 1 to 2 μB too high where those are about 2 μB or less. Plain r²SCAN also gives moments, small or large, to many metals that have no magnetic order."], "caution": "Some of these results are doubtful; see the notes after them.", "values": {"magnetic_order": "antiferromagnetic", "kind_of_order_is_decided_in_this_method": false, "net_moment_μB_per_formula_unit": 0.0, "site_moments_μB": {"Y1": [0.17, -0.17], "Y2": [0.05, -0.05], "Y3": [0.04, -0.04], "Fe": [1.51, -1.51]}, "list_of_orders": [{"order": "parallel spins", "energy_meV_per_magnetic_atom": 0}, {"order": "the ground state's order (spins opposed in all of the Fe–Fe pairs at 3.84 Å, none at 5.62 Å and all at 6.63 Å)", "energy_meV_per_magnetic_atom": 10.2}, {"order": "spins opposed in 1/3 of the Fe–Fe pairs at 3.84 Å, none at 5.62 Å and 2/3 at 6.63 Å", "energy_meV_per_magnetic_atom": 12.1}, {"order": "spins opposed in 1/3 of the Fe–Fe pairs at 3.84 Å, none at 5.62 Å and all at 6.63 Å", "energy_meV_per_magnetic_atom": 22}]}, "structure": {"cell": {"a": 5.406, "c": 23.92}, "sites": [["Y", "3a", 0, 0, 0], ["Y", "6c", 0, 0, 0.2488], ["Y", "6c", 0, 0, 0.4185], ["Fe", "6c", 0, 0, 0.1194], ["B", "18g", 0.332, 0, 0.5]], "relaxed_in": "r²SCAN", "starting_structure": "a guess, made by putting other elements into another crystal's structure, and relaxing or resizing it with learned potentials"}, "ground_state": {"method": "r²SCAN", "program": "dft", "energy_above_hull_meV_per_atom": 2}, "notes_on_the_results": {"notes": ["By their coarse meshes of k-points, the list's energies can be several meV off.", "The magnetic order is undecided, since the lowest states are too close to rank with confidence. One of them has a net moment of 1.6 μB per formula unit, and the values are for another. Spins are opposed in all of the Fe–Fe pairs at 3.85 Å and in none at 5.41 Å. The spins form (001) layers 2.3 to 5.7 Å apart, two up and two down.", "This is the lowest state found from 15 collinear starts. The list's distances and energies, per Fe, are from rougher runs with fewer k-points, on the structure relaxed from parallel spins. With the two compared states relaxed and with the full k-points, this state lies 1.8 meV per Fe below parallel spins. The list leaves out further states, from +29 up.", "This order ends lower than in the list, after a relaxation that strains the crystal by up to 1.3%."]}}